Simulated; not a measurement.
{"formula": "GaN", "space_group": "P6_3mc", "property": "the elastic constants, and the bulk, shear and Young's moduli", "method": {"name": "small strains, starting from the crystal as relaxed in OFR2", "program": "VASP 6.6.1", "run_in": "OFR2", "as_run": ["VASP strained the relaxed crystal, in OFR2."], "in_general": "The cell is strained slightly along each independent direction, its atoms are relaxed, and the elastic constants are read from the stresses, in the ground state's own method and magnetic order. The moduli are Hill's means for a dense polycrystal at 0 K. They say how a perfect crystal gives at first, and nothing of when it yields or breaks. Our DFT code, VASP or ABINIT gives the forces and stresses, and our own scripts fit the constants to them. Outside our DFT code they also relax the atoms, and they correct VASP's stress for its cutoff."}, "notes": ["VASP strained the relaxed crystal, in OFR2."], "values": {"bulk_modulus_in_GPa": 187, "shear_modulus_in_GPa": 106, "Young's_modulus_in_GPa": 268}, "structure": {"cell": {"a": 3.19, "c": 5.201}, "sites": [["Ga", "2b", "1/3", "2/3", 0], ["N", "2b", "1/3", "2/3", 0.3764]], "relaxed_in": "OFR2", "starting_structure": "a calculated one from the Materials Project"}, "notes_on_the_results": {"notes": ["Elastic constants in GPa (atoms relaxed under strains of about 1%, x along a and y in the plane of a and b): C₁₁ = 342, C₁₂ = 128, C₁₃ = 90.5, C₃₃ = 379, C₄₄ = 90.5.", "A polycrystal, by Hill's mean: bulk modulus 187 GPa, shear modulus 106 GPa, Young's modulus 268 GPa, Poisson's ratio 0.26."]}, "run_times": {"this_calculation": ["The learned potential PET-OMat, finite-difference Hessian to precondition DFT's relaxation, 4 runs (4 atoms): 9 to 10 s each on 4 vCPUs (AMD EPYC), summing to 37 s.", "VASP, OFR2 relaxation in a fixed cell for the elastic constants, 2 runs (4 atoms, 486 k-points): 44 s (2 steps) and 2.0 min (3 steps) on 4 vCPUs.", "VASP, OFR2 relaxation in a fixed cell for the elastic constants, 2 runs (4 atoms, 486 k-points, 3 steps): 67 to 81 s each on 16 vCPUs.", "Together these used 53 vCPU-minutes."]}}